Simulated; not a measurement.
{"step": "SiHOC(CH3)(CHC(CH3)(O))* → SiOC(CH3)(CHC(CH3)(O))* + H*", "face": "PtSi(011)", "about": "Part of a network of reactions for the thermal atomic layer deposition of PtSi on itself. The slab was cut from the crystal at rev-vdW-DF2's lattice (a = 5.657, b = 3.626, c = 5.967 Å), and is 8.2 Å thick, with its lowest 50% of atoms held and Si outermost. In rev-vdW-DF2 it had the lowest surface energy of 37 endings of 9 low-index faces that aren't polar, each in its smallest cell, at chemical potentials midway between those of the film's equilibria with its two neighbouring solids. In rev-vdW-DF2's tests of this slab with Cl, CO and an adatom, a finer k-mesh than the energies' moved an energy of adsorption by up to 0.02 eV (1.4%), and more held layers by 0.11 eV (9.7%), where the percentages are of those energies' mean size.", "method": "Plane-wave PAW DFT in our DFT code. rev-vdW-DF2 made the structures and vibrations, from starts that learned potentials proposed, and r²SCAN+rVV10, optB88-vdW and RPBE are single points on those structures. optB88-vdW is close kin to rev-vdW-DF2, so their agreement shows little, and RPBE has no dispersion, so it binds large fragments too weakly. A star marks what is adsorbed. Each fragment is alone in its cell on a clean face, where a film that grows is crowded and rough. Energies are electronic, with no zero-point energy unless they say so. The slab is Pt48Si48, with its lowest 48 atoms held, in a cell of 1.58 nm² by 25 Å, with a dipole correction. Its k-mesh is 2×2 shifted for structures and 2×2 shifted for energies, which are extrapolated from a Gaussian smearing of 0.2 eV. Each energy had a search for lower electronic states. rev-vdW-DF2's also tested for a magnet, and the other methods have spin only where it found one. Wavenumbers are with the slab held still, so by the reduced mass the stretch of a bond to one of its atoms is too low, by up to about half where that atom is much the lighter. Reactants and products are each at their lowest found, and apart, from runs that aren't among those timed here. Atoms count as bonded within 1.22 times the sum of their covalent radii plus 0.1 Å, and hollows of different stacking aren't told apart.", "search": "The learned potential PET-MAD began 18 scans and 40 guesses with the bonds half made, and refined the lowest, which it also tried at 24 other places. Another learned potential climbed from 32 copies of the lowest tops. DFT tried 3 of the lowest paths, and a lower one may exist. Moves between sites and conformers are taken to be faster than the step. One calculator jumped between all these structures, which is the likely cause of any warning on its trajectory's energy.", "known_errors": ["Against 15 barriers of small molecules on Ru, Rh, Ir and NiAl, derived from measurements (three are those of functionals that match molecular beams, one of them RPBE), the mean absolute error was 0.41 eV (46% of the mean size) in rev-vdW-DF2, 0.50 (55%) in r²SCAN+rVV10, 0.35 (39%) in optB88-vdW and 0.16 (18%) in RPBE. On average rev-vdW-DF2 put the 7 from the gas 0.56 eV (77%) too low, the 5 splittings on the surface 0.29 eV (31%) too low and the 3 recombinations 0.28 eV (22%) too high. In rev-vdW-DF2, 29 differences between them of over 0.2 eV (0.87 on average) were 58% off, and 86% had the right sign. So rev-vdW-DF2 missed our pass mark (0.2 eV and 25%, with differences under 50% off and 85% right in sign). RPBE met it. Trends between faces are barely tested. No measured case had a halogen, a precursor or a large ligand, or was on Mo or a silicide.", "A random 162 steps were searched again on PET-MAD alone, about three times as hard and from another seed. In rev-vdW-DF2 its top was over 0.1 eV lower (about 14% of a typical barrier) in 24, and that much higher in 11. Only 10 of the lower ones were converged saddles that lead to the products, and those were at most 0.5 eV lower.", "As a test of the program alone, VASP made r²SCAN+rVV10 single points on the same structures for 1099 steps of smaller fragments without spin. Its barriers differed from our DFT code's by a mean 0.004 eV (0.6% of their mean size), and by at most 0.03."], "outcome": "The top is a saddle that was converged on DFT's forces, with a negative curvature along its mode. DFT relaxations from its two sides gave the structures before and after it. Those could stop at 0.05 eV/Å, so either may be a shelf and no true minimum.", "top_above_the_reactants_eV": {"rev-vdW-DF2": 0.56, "r²SCAN+rVV10": 0.71, "optB88-vdW": 0.62, "RPBE": 0.52, "range": "0.19 eV, 32% of their mean size (0.15 eV without RPBE)"}, "reaction_energy_eV": {"rev-vdW-DF2": -0.1, "r²SCAN+rVV10": -0.07, "optB88-vdW": -0.08, "RPBE": -0.24, "range": "0.17 eV, 139% of their mean size (0.03 eV without RPBE)", "signs": "agree"}, "rates": {"about": "By transition-state theory, at kT/h over the highest in free energy of the top and the two sides, with no tunnelling, diffusion or count of equivalent paths. Where two fragments meet, a constant is per site, and is to be multiplied by both coverages. The adsorbate's atoms vibrate harmonically on a rigid slab, with imaginary modes and those under 50 cm⁻¹ raised to that, which understates the entropy of what is loosely bound.", "°C": [200, 300, 400], "forward": {"rev-vdW-DF2_zero_point_change_to_the_top_eV": -0.11, "rev-vdW-DF2_prefactor_over_the_top_at_300_°C_per_s": "2.3e+13", "log10_rate_constant_per_s": {"rev-vdW-DF2": [8.4, 9.4, 10.0], "r²SCAN+rVV10": [6.9, 8.1, 8.9], "optB88-vdW": [7.9, 8.9, 9.6], "RPBE": [8.9, 9.7, 10.3], "range": [2.0, 1.6, 1.4], "range_without_RPBE": [1.5, 1.3, 1.1]}}, "backward": {"rev-vdW-DF2_zero_point_change_to_the_top_eV": -0.08, "rev-vdW-DF2_prefactor_over_the_top_at_300_°C_per_s": "8.0e+12", "log10_rate_constant_per_s": {"rev-vdW-DF2": [6.6, 7.7, 8.5], "r²SCAN+rVV10": [5.4, 6.8, 7.7], "optB88-vdW": [6.3, 7.5, 8.3], "RPBE": [5.5, 6.9, 7.8], "range": [1.2, 0.9, 0.8], "range_without_RPBE": [1.2, 0.9, 0.8]}}}, "in_rev-vdW-DF2": {"apart": {"SiHOC(CH3)(CHC(CH3)(O))*": "O to 1 Si; C to 1 Si; Si to 1 Pt and 1 Si", "SiOC(CH3)(CHC(CH3)(O))*": "O to 1 Si; C to 1 Si; Si to 2 Pt and 1 Si", "H*": "H to 1 Si"}, "along_the_path": {"before": {"eV_against_the_top_on_the_structures_mesh": -0.53, "parting_Si15–H16_Å": 1.49, "bonded": "O to 1 Si; C to 1 Si; Si to 2 Pt"}, "top": {"eV_against_the_top_on_the_structures_mesh": 0.0, "parting_Si15–H16_Å": 1.98, "bonded": "O to 1 Si; C to 1 Si; Si to 2 Pt; H to 1 Si"}, "after": {"eV_against_the_top_on_the_structures_mesh": -0.24, "parting_Si15–H16_Å": 2.96, "bonded": "O to 1 Si; C to 1 Si; Si to 2 Pt; H to 1 Si"}}, "at_the_top": {"bonds_to_the_slab_Å": {"O6–Si(s)": [1.67], "C9–Si(s)": [1.98], "Si15–Pt(s)": [2.38, 2.48], "H16–Si(s)": [1.66]}, "own_bonds_Å": {"C1–C5": 1.49, "C5–O6": 1.38, "C5–C7": 1.35, "C7–C9": 1.51, "C9–C10": 1.53, "C9–O14": 1.47, "O14–Si15": 1.65}, "bader_charge_e": -1.08, "bader_charges_e": {"C1": 0.04, "C5": 0.5, "O6": -1.37, "C7": -0.03, "C9": -0.13, "C10": 0.03, "O14": -1.31, "Si15": 1.54}, "work_function_eV": {"clean": 5.07, "with_it": 4.66}, "d_band_centre_of_the_bonded_atoms_when_clean_eV": -3.4, "largest_move_of_a_slab_atom_Å": 0.11, "wavenumbers_cm-1": "646i 54 90 124 127 156 189 197 229 254 266 286 292 318 360 412 476 523 611 636 647 683 796 865 871 948 1010 1020 1029 1070 1133 1162 1288 1318 1354 1361 1414 1425 1428 1432 1607 2921 2933 2980 3002 3020 3043 3060", "structure_Å": "C1 0.00 0.00 3.05; H2 0.76 0.46 3.70; H3 -0.64 -0.67 3.66; H4 0.51 -0.63 2.30; C5 -0.84 1.02 2.36; O6 -1.84 0.44 1.61; C7 -0.63 2.35 2.48; H8 0.21 2.60 3.14; C9 -1.27 3.57 1.87; C10 -0.77 4.84 2.56; H11 -1.03 4.81 3.63; H12 -1.22 5.73 2.10; H13 0.33 4.92 2.46; O14 -2.74 3.61 2.04; Si15 -3.86 3.23 0.89; H16 -5.76 2.87 1.28; Si(s) -1.89 0.27 -0.05; Si(s) -0.74 3.56 -0.03; Pt(s) -4.71 4.47 -1.07; Pt(s) -2.75 2.32 -1.01; Si(s) -6.73 3.15 -0.04"}}, "run_times": ["a search for a fragment's poses with the learned potential PET-MAD (112 atoms): 359 s on 16 vCPUs (AMD EPYC).", "a search for a step's saddles with the learned potential PET-MAD (112 atoms): 1,022 s on 16 vCPUs (Intel Xeon).", "rev-vdW-DF2 search for a saddle and its ends in our DFT code, with the learned potential PET-MAD choosing the steps (112 atoms): 887 s on 16 vCPUs (AMD EPYC).", "rev-vdW-DF2 relaxation of a slab in our DFT code (96 atoms): 43 s on 16 vCPUs (AMD EPYC).", "rev-vdW-DF2 single point on a slab in our DFT code, with a search for lower electronic states, 3 runs (96 to 112 atoms): 25 to 1,682 s each on 16 vCPUs (AMD EPYC, Intel Xeon).", "r²SCAN+rVV10 single point on a slab in our DFT code, with a search for lower electronic states, 2 runs (96 to 112 atoms): 137 to 404 s each on 16 vCPUs (AMD EPYC, Intel Xeon).", "optB88-vdW single point on a slab in our DFT code, with a search for lower electronic states, 2 runs (96 to 112 atoms): 42 to 61 s each on 16 vCPUs (AMD EPYC, Intel Xeon).", "RPBE single point on a slab in our DFT code, with a search for lower electronic states, 2 runs (96 to 112 atoms): 25 to 90 s each on 16 vCPUs (AMD EPYC, Intel Xeon).", "searches for saddles and their ends with a learned potential, and not DFT (112 atoms): 26 s on one shared H100.", "rev-vdW-DF2 force constants of an adsorbate by finite differences in our DFT code, 3 runs (112 atoms): 1,033 to 2,820 s each on 16 vCPUs (AMD EPYC, Intel Xeon)."]}